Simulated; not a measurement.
{"formula": "Ta3FeN", "space_group": "Cmcm", "property": "orbital make-up of the electronic states", "method": {"name": "r²SCAN, with Löwdin's projections of the states", "program": "our DFT code", "known_error": "In our tests on 61 crystals, our DFT code and VASP agreed within 0.05 eV on a centre and 1 point on a share nine times in ten, but another choice of orbitals often changes a share by 10 to 60% of itself, and typically moves a centre by 0.1 eV, or by 0.3 for an early metal's d and 0.7 for a metal's p."}, "notes": ["Our DFT code projects the states on free atoms' orbitals, made orthogonal by Löwdin's method, and our own script averages over energy, so counts and shares are approximate.", "A shell's centre is the mean energy of the middle 80% of its filled states, over all its element's atoms, and its marks are the means around their 10% and 90% points. Its count includes its share of the bonds, so a formally empty shell has one too.", "What a shell has below the lowest energy that is counted, as in the 2s bands of N, O and F, is left out, so its count can be short.", "Energies are from the Fermi level, and states are counted down to −12 eV. A shell may have gaps between its marks, so its centre is a mean and needn't be a level. Weight in a distant band can pull a mark far out, and the centre too.", "Densities of states are of both spins, and are converged to about 5%, except beside narrow peaks and in dips. Those at the Fermi level are averaged over about 0.1 eV, so beside a steep edge they take in its tail.", "The rest of the states lies in shells that aren't named, such as most elements' outer s, or in no orbital, as between the atoms. Most metals' empty p shells aren't projected on, so their neighbours' counts and shares take in part of that weight.", "These states are calculated without spin–orbit coupling, which would split Ta 5d.", "The remaining notes are on the crystal's structure and ground state.", "r²SCAN can give a metal moments that are too large, or that the real one lacks, and can choose the wrong order."], "structure": {"cell": {"a": 3.117, "b": 10.674, "c": 8.282}, "sites": [["Ta", "4c", 0, 0.0572, 0.25], ["Ta", "8f", 0, 0.3623, 0.0548], ["Fe", "4c", 0, 0.7445, 0.25], ["N", "4a", 0, 0, 0]], "relaxed_in": "r²SCAN", "starting_structure": "a calculated one from the Alexandria database"}, "values": {"filled_shells": {"Ta 5d": {"electrons_per_atom": 3.8, "centre_eV": -2.94, "lower_mark_eV": -6.6, "upper_mark_eV": -0.7}, "Fe 3d": {"electrons_per_atom": 6.8, "centre_eV": -2.38, "lower_mark_eV": -3.9, "upper_mark_eV": -0.7}, "N 2p": {"electrons_per_atom": 4.1, "centre_eV": -6.55, "lower_mark_eV": -7.9, "upper_mark_eV": -3.5}}, "states_at_the_fermi_level_per_eV_per_atom": 0.57, "mean_states_per_eV_per_atom_in_ranges_from_the_fermi_level": {"−1.5 to 0 eV": 0.68, "−0.3 to 0 eV": 0.59, "0 to 0.3 eV": 0.5, "0 to 1.5 eV": 0.57}, "shares_at_the_fermi_level_percent": {"Ta 5d": 60, "Fe 3d": 28, "N 2p": 2, "the rest": 10}, "states_at_the_fermi_level_per_eV_per_atom_of_its_element": {"Ta 5d": 0.57, "Fe 3d": 0.79, "N 2p": 0.051}}, "ground_state": {"method": "r²SCAN", "program": "our DFT code", "energy_above_hull_meV_per_atom": 74, "magnetic_order": "antiferromagnetic"}, "notes_on_the_results": {"notes": ["Within 1.5 eV of the Fermi level the density of states, per eV and atom and averaged over about 0.1 eV, is highest (0.92) at −1.30 eV. Within 1.5 eV of the Fermi level it is lowest (0.42) at +0.95 eV."]}, "run_times": {"this_property": ["Our DFT code, r²SCAN single point with density of states (20 atoms, 220 k-points, 1,008-point k-mesh for the density of states, spin-polarised): 2.4 min on 16 vCPUs (AMD EPYC)."]}}